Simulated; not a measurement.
{"formula": "Nb3TeI6Br", "space_group": "P3m1", "property": "Bader charges", "method": {"name": "r²SCAN+rVV10, with Bader's analysis of the density", "program": "our DFT code", "known_error": "In our tests on over 100 crystals, our DFT code's and VASP's mean charges of an element differed by 0.01 e in the median, and by about 0.3 e at most, in perchlorates, where our DFT code's match a calculation with all the electrons."}, "notes": ["Sites are numbered by element in the order of the structure's list, and are given only where an element's atoms differ by 0.05 e or more.", "A Bader charge is not an oxidation state: in a salt it's usually smaller, and in an alloy it also counts how the atoms share the space.", "Our own script averages the atoms' charges, and gives any maximum of the density on a bond between two like atoms of a non-metal or metalloid to those atoms.", "The values leave out spin–orbit coupling."], "caution": "The crystal's structure or ground state is in some doubt; see the notes after the results.", "values": {"mean_charges_e": {"Nb": 1.26, "Te": -0.5, "I": -0.44, "Br": -0.63}, "charges_of_unlike_sites_e": {"I1": -0.48, "I2": -0.41}, "mean_basin_volumes_Å3": {"Nb": 15.7, "Te": 34.0, "I": 39.0, "Br": 33.0}}, "structure": {"cell": {"a": 7.591, "c": 6.969}, "sites": [["Nb", "3d", 0.1336, 0.8664, 0], ["Te", "1a", 0, 0, 0.2949], ["I", "3d", 0.5015, 0.4985, 0.2247], ["I", "3d", 0.8301, 0.1699, 0.7355], ["Br", "1b", "1/3", "2/3", 0.8124]], "relaxed_in": "r²SCAN+rVV10", "starting_structure": "a calculated one, made by putting other elements into a structure from the Materials Project or the Crystallography Open Database and relaxing it with the learned potential PET-OMat"}, "ground_state": {"method": "r²SCAN+rVV10", "program": "our DFT code", "energy_above_hull_meV_per_atom": 23, "magnetic_order": "none"}, "repeats": [{"of": "Bader's analysis", "report": ["The program critic2 divided VASP's r²SCAN+rVV10 density of our DFT code's structure among the atoms by Bader's method.", "Bader charges, in e, as each element's mean: Nb +1.23, Te −0.47, I −0.43 and Br −0.63.", "Where an element's atoms differ, their charges by site are: I1 −0.47 and I2 −0.39."]}], "notes_on_the_results": {"notes": ["The remaining notes are on the crystal's structure and ground state.", "At its size, the gap in r²SCAN+rVV10 is typically 20 to 40% too narrow, by our tests, and can be under half the real one."]}, "run_times": {"this_property": ["Our DFT code, r²SCAN+rVV10 single point with Bader charges (11 atoms, 150 k-points): 63 s on 4 vCPUs (Intel Xeon)."]}}